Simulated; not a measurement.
{"material": "In₀.₅Al₀.₁₂₅Ga₀.₃₇₅P/Zn₀.₈₇₅Mg₀.₁₂₅Se₀.₇₅Te₀.₂₅ on GaAs(110)", "family": "junctions between semiconductors of different families", "design": {"substrate": "GaAs", "face": "110", "first": "In0.5Al0.125Ga0.375P", "second": "Zn0.875Mg0.125Se0.75Te0.25"}, "junction": "In₀.₅Al₀.₁₂₅Ga₀.₃₇₅P/Zn₀.₈₇₅Mg₀.₁₂₅Se₀.₇₅Te₀.₂₅ on GaAs(110)", "substrate": "GaAs", "face": "110", "method": "VASP. Each layer is strained to the substrate's lattice and relaxed in r²SCAN+rVV10. Its band edges are HSE06's, plus the shift that spin–orbit coupling gives the valence edge in r²SCAN. A superlattice of the two, relaxed in r²SCAN, lines them up. An alloy's conduction edge is the centre of its lowest unfolded valley. Its valence edge comes from the centre of its cell's three top levels, split again by the standard three-band formula, with its parents' calculated splitting under this strain and the cell's own strength of spin–orbit coupling.", "check_against_measurements": {"summary": "Against 14 measured junctions between families, the barrier for holes missed by 0.38 eV on average and by up to 0.75. Ten have germanium or its tin alloy as one side, six of them from one laboratory, and all ten steps came out too large in size. Only two join a III–V to a II–VI, and both came out about 0.2 eV too small. The other two, with silicon and copper chloride, came out 0.6 eV too small, and silicon-rich layers were left out of these rules after that was seen. Ten were measured on (001), where the offset depends on the interface's make-up, and all were calculated on (110). Barriers for electrons missed by 0.34 on average, their changes were no better than predicting none, and the gaps weren't scored.", "properties": {"barrier for holes": {"bar": "missed, with values 0.38 eV off on average against a bar of 0.34, though its error in a change is 0.17 where predicting no change has 0.49", "least_change_taken_as_resolved": "0.65 eV"}}, "failed": {"barrier for electrons": "an error in a change of 0.34 eV, against a bar of 0.17 and 0.33 for predicting no change"}}, "limits": "The atoms are at rest and the interfaces abrupt. Each layer is taken as coherent and uniform, whether or not it could be grown so. This method's gaps are mostly too small, by up to about 0.3 eV in cubic III–V compounds, 0.5 in cubic II–VI ones and 0.9 in ZnO, so it can close a narrow gap that is really open. Real interfaces between families mix and dope each other, which is left out. Against the centre of the top levels in cells of 256 atoms, in r²SCAN without spin–orbit coupling, an alloy's valence edge was mostly within 0.04 eV, but up to 0.12 too low in alloys of very unlike anions, whose highest, partly localised level lay up to 0.18 above it. The small cell also mixes the valleys, so the conduction edge can lie 0.3 eV above the cell's lowest level, and is then uncertain by about 0.1.", "definition": "A barrier is the step in energy that a carrier meets in passing from the first layer into the second, as the mean of the superlattice's two interfaces. For electrons it is the second layer's conduction edge less the first's, and for holes the first layer's valence edge less the second's.", "barriers_eV": {"HSE06": {"electrons": -0.09, "holes": 0.13}, "HSE06 with spin–orbit coupling": {"electrons": -0.09, "holes": 0.01}}, "alignment_as_calculated": "of type II, with electrons in the second layer and holes in the first, whose edges lie 1.99 eV apart, though its smaller barrier is near enough to zero for the method's error to change the type", "first_layer": {"material": "In0.5Al0.125Ga0.375P", "cell": "one special quasirandom structure of 32 atoms", "unstrained_a_by_Vegards_law_A": 5.664, "mean_strain_in_plane_percent": -0.23, "strain_along_growth_axis_percent": -0.02, "mean_tensile_stress_in_plane_GPa": -0.3, "mean_bond_lengths_A": {"Al–P": 2.367, "Ga–P": 2.376, "In–P": 2.529}, "band_gap_eV": {"HSE06": 2.106, "HSE06 with spin–orbit coupling": 2.082}, "HSE06_valleys_above_conduction_edge_eV": {"Γ": [0.0], "X": [0.22, 0.22, 0.09], "Δ": [0.26, 0.26, 0.12], "L": [0.31, 0.28, 0.26, 0.26]}, "splitting_of_top_two_valence_bands_from_its_parents_under_this_strain_eV": 0.016, "small_cells_own_highest_level_above_the_valence_edge_eV": 0.016, "structure_before_relaxing": {"cell_A": [[7.992, 0.0, 0.0], [0.0, 11.302, 0.0], [0.0, 0.0, 8.021]], "symbols": ["In", "P", "In", "P", "In", "P", "In", "P", "In", "P", "In", "P", "Al", "P", "Ga", "P", "In", "P", "In", "P", "Al", "P", "Ga", "P", "Ga", "P", "Ga", "P", "Ga", "P", "Ga", "P"], "positions_A": [[0.0, 0.0, 1.003], [0.0, 1.413, 3.008], [1.998, 2.826, 3.008], [1.998, 4.238, 1.003], [0.0, 0.0, 5.013], [0.0, 1.413, 7.019], [1.998, 2.826, 7.019], [1.998, 4.238, 5.013], [0.0, 5.651, 1.003], [0.0, 7.064, 3.008], [1.998, 8.476, 3.008], [1.998, 9.889, 1.003], [0.0, 5.651, 5.013], [0.0, 7.064, 7.019], [1.998, 8.476, 7.019], [1.998, 9.889, 5.013], [3.996, 0.0, 1.003], [3.996, 1.413, 3.008], [5.994, 2.826, 3.008], [5.994, 4.238, 1.003], [3.996, 0.0, 5.013], [3.996, 1.413, 7.019], [5.994, 2.826, 7.019], [5.994, 4.238, 5.013], [3.996, 5.651, 1.003], [3.996, 7.064, 3.008], [5.994, 8.476, 3.008], [5.994, 9.889, 1.003], [3.996, 5.651, 5.013], [3.996, 7.064, 7.019], [5.994, 8.476, 7.019], [5.994, 9.889, 5.013]]}, "structure_after_relaxing": {"cell_A": [[7.992, 0.0, 0.0], [0.0, 11.302, 0.0], [0.0, 0.0, 8.009]], "symbols": ["In", "P", "In", "P", "In", "P", "In", "P", "In", "P", "In", "P", "Al", "P", "Ga", "P", "In", "P", "In", "P", "Al", "P", "Ga", "P", "Ga", "P", "Ga", "P", "Ga", "P", "Ga", "P"], "positions_A": [[-0.042, -0.052, 0.959], [0.004, 1.412, 3.0], [2.041, 2.881, 3.041], [2.109, 4.356, 1.003], [-0.04, -0.052, 5.043], [-0.11, 1.534, 7.005], [2.035, 2.885, 6.971], [2.0, 4.47, 5.006], [-0.033, 5.707, 0.964], [-0.11, 7.06, 3.109], [2.029, 8.425, 3.04], [1.995, 9.772, 0.894], [-0.032, 5.714, 5.039], [0.004, 7.168, 6.898], [2.034, 8.431, 6.977], [2.102, 9.886, 5.121], [4.03, -0.053, 0.962], [3.997, 1.29, 3.111], [5.956, 2.878, 3.04], [5.887, 4.24, 0.897], [4.03, -0.056, 5.04], [4.106, 1.412, 6.894], [5.953, 2.884, 6.975], [5.994, 4.352, 5.116], [4.036, 5.695, 0.966], [4.101, 6.956, 3.001], [5.956, 8.411, 3.035], [5.988, 9.662, 1.003], [4.033, 5.705, 5.036], [4.001, 7.061, 7.005], [5.964, 8.421, 6.978], [5.883, 9.771, 5.007]]}}, "second_layer": {"material": "Zn0.875Mg0.125Se0.75Te0.25", "cell": "one special quasirandom structure of 32 atoms", "unstrained_a_by_Vegards_law_A": 5.795, "mean_strain_in_plane_percent": -2.48, "strain_along_growth_axis_percent": 2.21, "mean_tensile_stress_in_plane_GPa": -2.7, "mean_bond_lengths_A": {"Mg–Se": 2.519, "Mg–Te": 2.706, "Zn–Se": 2.445, "Zn–Te": 2.582}, "band_gap_eV": {"HSE06": 2.146, "HSE06 with spin–orbit coupling": 2.002}, "HSE06_valleys_above_conduction_edge_eV": {"Γ": [0.0], "X": [1.17, 1.17, 0.86], "L": [1.29, 1.27, 0.9, 0.86], "Δ": [1.28, 1.29, 0.98]}, "splitting_of_top_two_valence_bands_from_its_parents_under_this_strain_eV": 0.156, "small_cells_own_highest_level_above_the_valence_edge_eV": 0.103, "structure_before_relaxing": {"cell_A": [[7.992, 0.0, 0.0], [0.0, 11.302, 0.0], [0.0, 0.0, 8.32]], "symbols": ["Zn", "Se", "Zn", "Se", "Zn", "Te", "Zn", "Te", "Zn", "Se", "Zn", "Se", "Zn", "Te", "Zn", "Se", "Zn", "Se", "Zn", "Se", "Mg", "Te", "Zn", "Se", "Zn", "Se", "Zn", "Se", "Zn", "Se", "Mg", "Se"], "positions_A": [[0.0, 0.0, 1.04], [0.0, 1.413, 3.12], [1.998, 2.826, 3.12], [1.998, 4.238, 1.04], [0.0, 0.0, 5.2], [0.0, 1.413, 7.28], [1.998, 2.826, 7.28], [1.998, 4.238, 5.2], [0.0, 5.651, 1.04], [0.0, 7.064, 3.12], [1.998, 8.476, 3.12], [1.998, 9.889, 1.04], [0.0, 5.651, 5.2], [0.0, 7.064, 7.28], [1.998, 8.476, 7.28], [1.998, 9.889, 5.2], [3.996, 0.0, 1.04], [3.996, 1.413, 3.12], [5.994, 2.826, 3.12], [5.994, 4.238, 1.04], [3.996, 0.0, 5.2], [3.996, 1.413, 7.28], [5.994, 2.826, 7.28], [5.994, 4.238, 5.2], [3.996, 5.651, 1.04], [3.996, 7.064, 3.12], [5.994, 8.476, 3.12], [5.994, 9.889, 1.04], [3.996, 5.651, 5.2], [3.996, 7.064, 7.28], [5.994, 8.476, 7.28], [5.994, 9.889, 5.2]]}, "structure_after_relaxing": {"cell_A": [[7.992, 0.0, 0.0], [0.0, 11.302, 0.0], [0.0, 0.0, 8.377]], "symbols": ["Zn", "Se", "Zn", "Se", "Zn", "Te", "Zn", "Te", "Zn", "Se", "Zn", "Se", "Zn", "Te", "Zn", "Se", "Zn", "Se", "Zn", "Se", "Mg", "Te", "Zn", "Se", "Zn", "Se", "Zn", "Se", "Zn", "Se", "Mg", "Se"], "positions_A": [[0.02, -0.067, 1.163], [-0.004, 1.382, 3.13], [1.982, 2.785, 3.035], [2.005, 4.265, 1.103], [0.034, -0.05, 5.129], [-0.015, 1.34, 7.346], [1.981, 2.945, 7.445], [2.009, 4.222, 5.192], [-0.01, 5.618, 1.157], [-0.006, 7.046, 3.122], [2.004, 8.423, 3.133], [2.023, 9.822, 1.102], [-0.085, 5.699, 5.141], [-0.012, 7.027, 7.363], [2.067, 8.529, 7.349], [1.969, 9.766, 5.193], [3.994, -0.04, 1.167], [4.007, 1.467, 3.047], [6.011, 2.849, 3.126], [5.985, 4.246, 1.093], [3.98, -0.023, 5.056], [4.014, 1.386, 7.387], [6.009, 3.013, 7.339], [5.979, 4.233, 5.189], [4.003, 5.684, 1.069], [4.017, 7.046, 3.126], [6.005, 8.436, 3.123], [5.989, 9.887, 1.185], [4.075, 5.758, 5.218], [3.972, 7.011, 7.351], [5.859, 8.678, 7.346], [6.041, 9.846, 5.105]]}}, "superlattice_before_relaxing": {"cell_A": [[7.992, 0.0, 0.0], [0.0, 11.302, 0.0], [0.0, 0.0, 32.771]], "symbols": ["In", "P", "In", "P", "In", "P", "In", "P", "In", "P", "In", "P", "Al", "P", "Ga", "P", "In", "P", "In", "P", "Al", "P", "Ga", "P", "Ga", "P", "Ga", "P", "Ga", "P", "Ga", "P", "In", "P", "In", "P", "In", "P", "In", "P", "In", "P", "In", "P", "Al", "P", "Ga", "P", "In", "P", "In", "P", "Al", "P", "Ga", "P", "Ga", "P", "Ga", "P", "Ga", "P", "Ga", "P", "Zn", "Se", "Zn", "Se", "Zn", "Te", "Zn", "Te", "Zn", "Se", "Zn", "Se", "Zn", "Te", "Zn", "Se", "Zn", "Se", "Zn", "Se", "Mg", "Te", "Zn", "Se", "Zn", "Se", "Zn", "Se", "Zn", "Se", "Mg", "Se", "Zn", "Se", "Zn", "Se", "Zn", "Te", "Zn", "Te", "Zn", "Se", "Zn", "Se", "Zn", "Te", "Zn", "Se", "Zn", "Se", "Zn", "Se", "Mg", "Te", "Zn", "Se", "Zn", "Se", "Zn", "Se", "Zn", "Se", "Mg", "Se"], "positions_A": [[7.95, 11.25, 0.959], [0.004, 1.412, 3.0], [2.041, 2.881, 3.041], [2.109, 4.356, 1.003], [7.952, 11.25, 5.043], [7.881, 1.534, 7.005], [2.035, 2.885, 6.971], [2.0, 4.47, 5.006], [7.959, 5.707, 0.964], [7.882, 7.06, 3.109], [2.029, 8.425, 3.04], [1.995, 9.772, 0.894], [7.96, 5.714, 5.039], [0.004, 7.168, 6.898], [2.034, 8.431, 6.977], [2.102, 9.886, 5.121], [4.03, 11.249, 0.962], [3.997, 1.29, 3.111], [5.956, 2.878, 3.04], [5.887, 4.24, 0.897], [4.03, 11.246, 5.04], [4.106, 1.412, 6.894], [5.953, 2.884, 6.975], [5.994, 4.352, 5.116], [4.036, 5.695, 0.966], [4.101, 6.956, 3.001], [5.956, 8.411, 3.035], [5.988, 9.662, 1.003], [4.033, 5.705, 5.036], [4.001, 7.061, 7.005], [5.964, 8.421, 6.978], [5.883, 9.771, 5.007], [7.95, 11.25, 8.968], [0.004, 1.412, 11.009], [2.041, 2.881, 11.05], [2.109, 4.356, 9.012], [7.952, 11.25, 13.052], [7.881, 1.534, 15.014], [2.035, 2.885, 14.98], [2.0, 4.47, 13.015], [7.959, 5.707, 8.973], [7.882, 7.06, 11.118], [2.029, 8.425, 11.049], [1.995, 9.772, 8.903], [7.96, 5.714, 13.048], [0.004, 7.168, 14.907], [2.034, 8.431, 14.985], [2.102, 9.886, 13.13], [4.03, 11.249, 8.971], [3.997, 1.29, 11.12], [5.956, 2.878, 11.048], [5.887, 4.24, 8.906], [4.03, 11.246, 13.049], [4.106, 1.412, 14.903], [5.953, 2.884, 14.984], [5.994, 4.352, 13.125], [4.036, 5.695, 8.975], [4.101, 6.956, 11.01], [5.956, 8.411, 11.044], [5.988, 9.662, 9.012], [4.033, 5.705, 13.045], [4.001, 7.061, 15.014], [5.964, 8.421, 14.987], [5.883, 9.771, 13.016], [0.02, 11.235, 17.18], [7.988, 1.382, 19.147], [1.982, 2.785, 19.052], [2.005, 4.265, 17.121], [0.034, 11.252, 21.146], [7.976, 1.34, 23.364], [1.981, 2.945, 23.463], [2.009, 4.222, 21.21], [7.981, 5.618, 17.174], [7.986, 7.046, 19.139], [2.004, 8.423, 19.15], [2.023, 9.822, 17.119], [7.907, 5.699, 21.159], [7.98, 7.027, 23.381], [2.067, 8.529, 23.367], [1.969, 9.766, 21.211], [3.994, 11.262, 17.184], [4.007, 1.467, 19.064], [6.011, 2.849, 19.143], [5.985, 4.246, 17.111], [3.98, 11.279, 21.074], [4.014, 1.386, 23.405], [6.009, 3.013, 23.356], [5.979, 4.233, 21.206], [4.003, 5.684, 17.086], [4.017, 7.046, 19.143], [6.005, 8.436, 19.141], [5.989, 9.887, 17.203], [4.075, 5.758, 21.235], [3.972, 7.011, 23.368], [5.859, 8.678, 23.364], [6.041, 9.846, 21.122], [0.02, 11.235, 25.557], [7.988, 1.382, 27.524], [1.982, 2.785, 27.429], [2.005, 4.265, 25.497], [0.034, 11.252, 29.523], [7.976, 1.34, 31.741], [1.981, 2.945, 31.84], [2.009, 4.222, 29.587], [7.981, 5.618, 25.551], [7.986, 7.046, 27.516], [2.004, 8.423, 27.527], [2.023, 9.822, 25.496], [7.907, 5.699, 29.536], [7.98, 7.027, 31.757], [2.067, 8.529, 31.743], [1.969, 9.766, 29.587], [3.994, 11.262, 25.561], [4.007, 1.467, 27.441], [6.011, 2.849, 27.52], [5.985, 4.246, 25.487], [3.98, 11.279, 29.451], [4.014, 1.386, 31.781], [6.009, 3.013, 31.733], [5.979, 4.233, 29.583], [4.003, 5.684, 25.463], [4.017, 7.046, 27.52], [6.005, 8.436, 27.517], [5.989, 9.887, 25.58], [4.075, 5.758, 29.612], [3.972, 7.011, 31.745], [5.859, 8.678, 31.741], [6.041, 9.846, 29.499]]}, "superlattice_after_relaxing": {"cell_A": [[7.992, 0.0, 0.0], [0.0, 11.302, 0.0], [0.0, 0.0, 32.771]], "symbols": ["In", "P", "In", "P", "In", "P", "In", "P", "In", "P", "In", "P", "Al", "P", "Ga", "P", "In", "P", "In", "P", "Al", "P", "Ga", "P", "Ga", "P", "Ga", "P", "Ga", "P", "Ga", "P", "In", "P", "In", "P", "In", "P", "In", "P", "In", "P", "In", "P", "Al", "P", "Ga", "P", "In", "P", "In", "P", "Al", "P", "Ga", "P", "Ga", "P", "Ga", "P", "Ga", "P", "Ga", "P", "Zn", "Se", "Zn", "Se", "Zn", "Te", "Zn", "Te", "Zn", "Se", "Zn", "Se", "Zn", "Te", "Zn", "Se", "Zn", "Se", "Zn", "Se", "Mg", "Te", "Zn", "Se", "Zn", "Se", "Zn", "Se", "Zn", "Se", "Mg", "Se", "Zn", "Se", "Zn", "Se", "Zn", "Te", "Zn", "Te", "Zn", "Se", "Zn", "Se", "Zn", "Te", "Zn", "Se", "Zn", "Se", "Zn", "Se", "Mg", "Te", "Zn", "Se", "Zn", "Se", "Zn", "Se", "Zn", "Se", "Mg", "Se"], "positions_A": [[7.971, 11.162, 1.129], [0.001, 1.453, 3.062], [2.028, 2.93, 3.085], [2.097, 4.317, 0.981], [7.939, 11.277, 5.111], [7.871, 1.543, 7.09], [2.023, 2.891, 7.048], [1.984, 4.482, 5.084], [7.961, 5.642, 1.172], [7.879, 7.084, 3.236], [2.024, 8.437, 3.096], [2.018, 9.74, 0.929], [7.952, 5.729, 5.151], [-0.008, 7.182, 7.005], [2.019, 8.45, 7.055], [2.089, 9.903, 5.19], [4.01, 11.197, 1.271], [3.979, 1.36, 3.289], [5.948, 2.913, 3.074], [5.884, 4.263, 0.917], [4.017, 11.263, 5.174], [4.098, 1.429, 7.016], [5.947, 2.901, 7.054], [5.987, 4.362, 5.186], [4.017, 5.643, 1.101], [4.087, 6.963, 3.092], [5.944, 8.422, 3.167], [5.973, 9.678, 1.192], [4.018, 5.711, 5.125], [3.99, 7.081, 7.085], [5.956, 8.439, 7.078], [5.872, 9.791, 5.124], [7.946, 11.268, 9.064], [0.002, 1.435, 11.107], [2.038, 2.906, 11.135], [2.104, 4.367, 9.089], [7.952, 11.274, 13.155], [7.898, 1.468, 15.181], [2.021, 2.817, 15.006], [2.002, 4.486, 13.117], [7.956, 5.716, 9.075], [7.88, 7.063, 11.222], [2.025, 8.432, 11.136], [1.989, 9.785, 8.992], [7.964, 5.733, 13.165], [0.003, 7.136, 15.061], [2.019, 8.413, 15.026], [2.097, 9.908, 13.214], [4.022, 11.264, 9.083], [3.992, 1.312, 11.219], [5.953, 2.901, 11.14], [5.881, 4.258, 8.99], [4.03, 11.268, 13.145], [4.106, 1.39, 15.021], [5.987, 2.81, 15.03], [5.998, 4.361, 13.237], [4.026, 5.711, 9.051], [4.1, 6.961, 11.088], [5.957, 8.415, 11.109], [5.984, 9.679, 9.101], [4.033, 5.729, 13.135], [4.001, 7.09, 15.081], [5.98, 8.396, 14.955], [5.888, 9.797, 13.053], [-0.022, 11.324, 16.994], [7.983, 1.343, 19.077], [1.988, 2.745, 19.017], [1.997, 4.33, 17.156], [0.034, 11.237, 21.075], [7.987, 1.33, 23.286], [1.999, 2.929, 23.404], [2.02, 4.206, 21.15], [7.97, 5.747, 16.932], [7.983, 7.043, 19.02], [2.007, 8.42, 19.091], [2.004, 9.861, 17.064], [7.912, 5.682, 21.03], [7.985, 7.014, 23.26], [2.073, 8.514, 23.291], [1.974, 9.761, 21.144], [4.022, 11.319, 16.891], [4.018, 1.415, 18.905], [6.014, 2.82, 19.094], [5.999, 4.241, 17.074], [3.975, 11.274, 20.953], [4.025, 1.364, 23.3], [6.015, 2.996, 23.272], [5.979, 4.223, 21.13], [4.022, 5.737, 16.989], [4.029, 7.053, 19.09], [6.012, 8.451, 19.011], [5.995, 9.832, 16.987], [4.079, 5.756, 21.174], [3.982, 7.004, 23.305], [5.867, 8.667, 23.255], [6.036, 9.843, 21.01], [0.026, 11.203, 25.46], [7.994, 1.359, 27.418], [1.994, 2.758, 27.343], [2.018, 4.257, 25.425], [0.037, 11.23, 29.411], [7.973, 1.422, 31.573], [2.017, 3.011, 31.854], [2.021, 4.174, 29.511], [7.992, 5.611, 25.432], [7.999, 7.032, 27.406], [2.017, 8.414, 27.447], [2.037, 9.807, 25.411], [7.915, 5.634, 29.386], [7.98, 7.063, 31.548], [2.085, 8.548, 31.702], [1.974, 9.75, 29.503], [4.018, 11.238, 25.458], [4.016, 1.434, 27.349], [6.014, 2.822, 27.408], [5.994, 4.237, 25.394], [3.979, 11.248, 29.36], [4.022, 1.392, 31.679], [5.977, 3.09, 31.681], [5.974, 4.203, 29.465], [4.018, 5.677, 25.401], [4.026, 7.036, 27.459], [6.017, 8.423, 27.451], [6.001, 9.851, 25.488], [4.073, 5.715, 29.534], [3.96, 6.958, 31.692], [5.822, 8.657, 31.709], [6.039, 9.825, 29.448]]}, "run_times": ["r²SCAN+rVV10 relaxation of a strained layer in VASP, 2 runs (32 atoms): 1,285 to 2,585 s each on 16 vCPUs (AMD EPYC).", "r²SCAN and HSE06 levels of a strained layer in VASP, 2 runs (32 atoms): 1,451 to 2,112 s each on 16 vCPUs (AMD EPYC).", "r²SCAN levels of a strained layer, without and with spin–orbit coupling, in VASP, 2 runs (32 atoms): 639 to 1,073 s each on 16 vCPUs (AMD EPYC).", "r²SCAN relaxation of the superlattice in VASP (128 atoms): 4,134 s on 60 vCPUs (AMD EPYC)."]}